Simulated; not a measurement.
{"formula": "Ag2RhBr6", "space_group": "P-31m", "property": "Bader charges", "method": {"name": "r²SCAN+rVV10, with Bader's analysis of the density", "program": "our DFT code", "known_error": "In our tests on over 100 crystals, our DFT code's and VASP's mean charges of an element differed by 0.01 e in the median, and by about 0.3 e at most, in perchlorates, where our DFT code's match a calculation with all the electrons."}, "notes": ["A Bader charge is not an oxidation state: in a salt it's usually smaller, and in an alloy it also counts how the atoms share the space.", "Our own script averages the atoms' charges, and gives any maximum of the density on a bond between two like atoms of a non-metal or metalloid to those atoms.", "Electrons between the atoms, as in an electride, count as an atom's unless the density has a maximum there.", "The remaining notes are on the crystal's structure and ground state.", "Without a U, r²SCAN+rVV10 can turn an insulating oxide or halide with moments into a metal.", "r²SCAN+rVV10 can give a metal moments that are too large, or that the real one lacks, and can choose the wrong order."], "caution": "The crystal's structure or ground state is in some doubt; see the notes after the results.", "values": {"mean_charges_e": {"Ag": 0.58, "Rh": 0.75, "Br": -0.32}, "mean_basin_volumes_Å3": {"Ag": 18.9, "Rh": 14.4, "Br": 30.9}}, "structure": {"cell": {"a": 6.761, "c": 6.028}, "sites": [["Ag", "2c", "1/3", "2/3", 0], ["Rh", "1a", 0, 0, 0], ["Br", "6k", 0.2984, 0, 0.2417]], "relaxed_in": "r²SCAN+rVV10", "starting_structure": "a calculated one, made by putting other elements into a structure from the Materials Project or the Crystallography Open Database and relaxing it with the learned potential PET-OMat"}, "ground_state": {"method": "r²SCAN+rVV10", "program": "our DFT code", "energy_above_hull_meV_per_atom": 26, "magnetic_order": "ferromagnetic", "kind_of_order_is_decided_in_this_method": false}, "notes_on_the_results": {"notes": ["The remaining notes are on the crystal's structure and ground state.", "The magnetic order is undecided, since the lowest states are too close to rank with confidence."]}, "run_times": {"this_property": ["Our DFT code, r²SCAN+rVV10 single point with Bader charges (9 atoms, 8×8×8 k-mesh, spin-polarised): 34 s on 16 vCPUs (Intel Xeon)."]}}